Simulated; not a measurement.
{"formula": "Ag2PbIrCl8", "space_group": "P2/m", "property": "Bader charges", "method": {"name": "r²SCAN+rVV10, with Bader's analysis of the density", "program": "our DFT code", "known_error": "In our tests on over 100 crystals, our DFT code's and VASP's mean charges of an element differed by 0.01 e in the median, and by about 0.3 e at most, in perchlorates, where our DFT code's match a calculation with all the electrons."}, "notes": ["Sites are numbered by element in the order of the structure's list, and are given only where an element's atoms differ by 0.05 e or more.", "A Bader charge is not an oxidation state: in a salt it's usually smaller, and in an alloy it also counts how the atoms share the space.", "Our own script averages the atoms' charges, and gives any maximum of the density on a bond between two like atoms of a non-metal or metalloid to those atoms.", "Electrons between the atoms, as in an electride, count as an atom's unless the density has a maximum there.", "The values leave out spin–orbit coupling.", "The remaining notes are on the crystal's structure and ground state.", "Without a U, r²SCAN+rVV10 can turn an insulating oxide or halide with moments into a metal.", "r²SCAN+rVV10 can give a metal moments that are too large, or that the real one lacks, and can choose the wrong order."], "caution": "The crystal's structure or ground state is in some doubt; see the notes after the results.", "structure": {"cell": {"a": 5.891, "b": 7.994, "c": 6.649, "beta": 112.76}, "sites": [["Ag", "2i", 0, 0.2467, 0], ["Pb", "1c", 0, 0, 0.5], ["Ir", "1f", 0, 0.5, 0.5], ["Cl", "2m", 0.2748, 0, 0.2248], ["Cl", "2n", 0.2141, 0.5, 0.2723], ["Cl", "4o", 0.2646, 0.2959, 0.7231]], "relaxed_in": "r²SCAN+rVV10", "starting_structure": "a calculated one from the Alexandria database"}, "values": {"mean_charges_e": {"Ag": 0.67, "Pb": 1.35, "Ir": 1.14, "Cl": -0.48}, "charges_of_unlike_sites_e": {"Cl1": -0.59, "Cl2": -0.39, "Cl3": -0.47}, "mean_basin_volumes_Å3": {"Ag": 19.0, "Pb": 23.7, "Ir": 14.3, "Cl": 26.6}}, "ground_state": {"method": "r²SCAN+rVV10", "program": "our DFT code", "energy_above_hull_meV_per_atom": 36, "magnetic_order": "ferromagnetic", "kind_of_order_is_decided_in_this_method": false}, "notes_on_the_results": {"notes": ["The remaining notes are on the crystal's structure and ground state.", "The magnetic order is undecided, since the lowest states are too close to rank with confidence.", "The ground state's Fermi level lies about 0.3 eV below a gap of about 1.7 eV, with 1 hole between them for every 12 atoms.", "Spin–orbit coupling takes the ground state's largest spin moment from 0.21 to 0.08 μB."]}, "run_times": {"this_property": ["Our DFT code, r²SCAN+rVV10 single point with Bader charges (12 atoms, 350 k-points, spin-polarised): 2.6 min on 16 vCPUs (Intel Xeon)."]}}